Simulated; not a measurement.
{"material": "amorphous SiO₂/largely crystalline HfO₂ with an oxide layer of 75% Ti and 25% V", "family": "dipole layers between amorphous silica and largely crystalline hafnia", "design": {"dopant": "V", "codopant": "Ti", "share": 75}, "added_cations_1e14_per_cm2": {"Ti": 5.44, "V": 1.81}, "method": "Learned potentials made this structure. NEP89 quenched the two films, and PET-MAD relaxed them, and then, with every mass set to 25 u, melted the middle of the stack at 5000 K, held it at 3200 K for 4.5 ps, cooled it to 1400 K in 9 ps and then to 100 K, and relaxed it. r²SCAN at 500 eV (PAW, Γ point, dipole correction) then relaxed it for up to 12 steps, towards 0.12 eV/Å. Atoms tagged 0 stayed where the potentials put them, and those tagged 2 moved as one body. The undoped stacks' and crystalline oxides' values were calculated beforehand in the DFT code, with the same PAW files. A threshold shift is the vacuum step of a blank, which is the same stack with a layer of HfO₂, less this stack's.", "check_against_measurements": "This method missed its check: for six elements, differences between mean shifts were 0.32 V off, where 0.25 was allowed and predicting no change gives 0.44. That supports a large change's direction, and not its size. The other quantities are unchecked. Measured with Ti alone, in other stacks: about +0.25 V for 1 nm of its oxide (Maeng et al., Applied Physics Letters 96, 082905, 2010). No measured shift was compared for V.", "limits": "There is no silicon channel, gate metal or fixed charge, and the layer was put at the interface by hand. The potentials have no explicit long-range electrostatics. PET-MAD's energies favour large dipoles more than r²SCAN's do, so it probably exaggerates differences between layers. The slab's free faces can set its gap. The melt's height is fixed by an assumed volume for each oxide, which the added thickness mostly repeats.", "note": "This is one small glass. Its step scatters from glass to glass by 0.6 to 1.2 V, depending on the layer, so only the mean of many is a prediction. A state's shares are as the DFT code divides it among the atoms, and another division would give other shares.", "zero_of_the_shifts": "The blank only adds HfO₂ to HfO₂, which should shift nothing, yet its vacuum step lies 0.26 ± 0.05 V from that of the stack with no layer, for an unknown cause. So the zero of these shifts is unsure by about that much, and those from the blank were mostly more negative than the measured ones. This layer's mean shift is negative from the blank and positive from the stack with no layer, so the calculation doesn't show which way it moves a threshold.", "threshold_shift_of_all_cells_V": {"mean": -0.18, "standard_error": 0.066, "cells": 126, "mean_from_the_stack_with_no_layer": 0.095}, "r2SCAN": {"vacuum_step_hafnia_less_silica_eV": -1.466, "slab_gap_eV": 2.783, "highest_filled_state_shares": {"Si": 0.0, "O": 0.95, "Hf": 0.05, "Ti": 0.01, "V": 0.0}, "lowest_empty_state_shares": {"Si": 0.0, "O": 0.22, "Hf": 0.06, "Ti": 0.0, "V": 0.72}, "threshold_shift_V": -0.387, "largest_force_left_eV_per_angstrom": 0.099, "dopants": {"Ti": {"effective_coordination_number": 4.2, "oxygen_bond_angstrom": 1.853, "share_of_its_oxygens_on_Si": 0.37, "share_of_its_oxygens_on_Hf": 0.59}, "V": {"effective_coordination_number": 3.4, "oxygen_bond_angstrom": 1.721, "share_of_its_oxygens_on_Si": 0.0, "share_of_its_oxygens_on_Hf": 0.75}}, "Si_O_Si_bridges": 41, "oxygens_on_one_Si": 14, "O_O_bonds": 0}, "structure_from_the_learned_potentials": {"cell_angstrom": [10.5, 10.5, 29.0], "elements": "Si Si Si O O O O O Si O O O O O O O O O Si O Si O O O Si O O O O O Si O Si O O Si Si O Si Si Si O O O Si O O O Si O O Si O Si Si O O O O O O O O Si O O O Si Si O Si Si Hf O O Hf Hf O Hf O O O O O O Hf O Hf O Hf Hf O O Hf Hf O O O O Hf O O Hf O O O O Hf Hf Hf O Hf O O O O O Hf O O O O O Hf O Hf Hf O Hf O O O Hf O Hf O O O O O Hf O O O O Ti Ti Ti O Ti O O O O O O O Ti O O Ti V O O O O O V O", "tags": "1010001100100101101101001010101101011000111101100110110100011001010110001221222122211212222212121222111211211122111121211121212211112222212111211111111111111111111111111", "positions_angstrom": [[4.74, 8.336, 11.302], [5.356, 6.507, 5.789], [5.388, 1.822, 9.162], [4.18, 5.397, 5.628], [1.628, 4.806, 5.556], [1.114, 8.47, 7.723], [4.232, 2.713, 9.926], [5.508, 4.376, 12.464], [8.049, 5.33, 6.0], [6.78, 2.412, 8.453], [1.13, 0.028, 12.337], [6.089, 2.103, 5.937], [2.906, 4.525, 7.852], [2.263, 3.475, 11.488], [0.042, 10.028, 5.924], [8.067, 3.737, 17.88], [5.148, 6.943, 12.001], [6.75, 5.894, 5.195], [3.052, 5.588, 9.106], [5.603, 9.395, 12.163], [1.043, 8.726, 6.13], [5.278, 8.199, 9.763], [2.514, 9.02, 5.571], [9.442, 9.755, 8.257], [0.537, 2.017, 9.297], [4.476, 9.098, 7.475], [5.776, 0.823, 10.37], [7.927, 3.803, 6.509], [1.504, 1.286, 14.525], [8.487, 1.21, 6.706], [6.814, 3.428, 12.642], [1.844, 1.354, 10.025], [0.017, 8.71, 8.88], [10.254, 4.245, 11.51], [3.513, 2.834, 5.915], [0.344, 0.492, 13.712], [8.07, 5.058, 16.837], [0.571, 7.324, 5.47], [4.574, 1.642, 6.288], [4.758, 7.742, 8.309], [3.0, 2.182, 10.846], [9.553, 2.153, 10.031], [7.829, 3.626, 13.929], [3.079, 5.644, 12.62], [0.358, 5.767, 5.909], [0.905, 3.586, 9.279], [0.814, 9.247, 10.146], [5.62, 6.753, 7.371], [9.351, 6.058, 8.435], [1.726, 5.746, 10.082], [8.901, 4.808, 9.364], [4.083, 9.208, 5.894], [4.233, 5.288, 10.207], [1.182, 4.358, 10.685], [9.804, 0.37, 7.128], [9.673, 7.379, 9.28], [4.896, 7.964, 5.17], [0.142, 5.61, 7.53], [4.504, 1.344, 7.893], [7.685, 3.602, 11.294], [9.42, 6.258, 13.139], [0.369, 1.413, 7.833], [4.37, 0.25, 5.47], [4.475, 5.489, 11.826], [9.456, 5.36, 5.174], [3.158, 8.817, 11.37], [3.315, 7.041, 8.475], [1.55, 9.142, 11.581], [9.051, 3.655, 10.478], [8.207, 6.273, 7.321], [3.06, 4.377, 6.229], [7.349, 2.369, 6.917], [4.692, 4.65, 16.309], [9.925, 5.164, 23.774], [6.429, 7.971, 23.83], [1.004, 10.246, 19.724], [1.179, 9.122, 23.399], [9.927, 10.414, 23.775], [8.176, 3.872, 23.403], [4.657, 0.476, 14.281], [1.177, 7.652, 22.008], [1.176, 5.128, 21.816], [2.926, 5.164, 23.77], [9.843, 6.367, 20.168], [1.412, 8.514, 18.845], [2.927, 1.288, 22.3], [0.929, 6.966, 14.896], [8.179, 9.121, 23.403], [6.424, 2.722, 23.83], [6.426, 1.285, 22.305], [1.177, 3.872, 23.398], [8.175, 2.401, 22.017], [6.54, 2.023, 16.268], [2.928, 6.538, 22.3], [8.067, 5.042, 19.743], [4.686, 10.378, 21.817], [3.012, 8.035, 16.813], [2.928, 7.974, 23.825], [4.682, 5.128, 21.818], [4.678, 3.872, 23.4], [2.992, 3.582, 19.86], [2.914, 6.146, 20.213], [5.569, 0.284, 16.069], [8.178, 7.651, 22.014], [3.559, 5.92, 15.36], [6.414, 8.947, 16.509], [8.176, 5.125, 21.82], [10.115, 7.514, 18.502], [9.732, 4.572, 13.925], [2.852, 2.089, 18.322], [4.68, 7.652, 22.012], [9.925, 1.286, 22.303], [9.66, 9.147, 19.712], [9.389, 2.142, 16.226], [9.198, 8.744, 17.087], [6.389, 6.18, 20.179], [8.176, 10.376, 21.82], [6.515, 2.246, 18.422], [6.426, 5.162, 23.777], [6.42, 3.726, 19.802], [3.976, 8.439, 19.172], [7.586, 0.093, 15.08], [1.176, 10.377, 21.816], [9.966, 2.306, 18.274], [9.93, 7.974, 23.826], [5.043, 9.962, 19.767], [4.681, 9.122, 23.401], [1.175, 2.401, 22.009], [1.292, 4.798, 19.634], [4.644, 3.315, 17.937], [9.895, 3.83, 19.669], [8.211, 1.041, 18.378], [6.428, 6.536, 22.304], [4.678, 2.403, 22.011], [9.926, 6.537, 22.302], [6.428, 10.412, 23.779], [2.928, 10.415, 23.769], [10.242, 9.626, 14.354], [2.925, 2.724, 23.824], [6.49, 1.867, 12.902], [4.633, 4.913, 19.715], [3.487, 1.201, 16.482], [9.928, 2.724, 23.828], [1.303, 3.372, 18.023], [6.464, 1.086, 20.231], [5.324, 0.657, 12.189], [10.235, 7.775, 13.867], [3.264, 1.678, 14.731], [4.108, 5.862, 17.965], [8.255, 1.848, 14.956], [1.161, 4.325, 14.192], [2.958, 0.744, 19.947], [6.851, 9.13, 19.626], [1.039, 0.923, 18.122], [0.871, 7.957, 12.428], [9.97, 1.131, 20.173], [9.253, 5.0, 15.784], [8.174, 10.307, 19.833], [9.58, 1.556, 13.606], [8.446, 6.184, 17.987], [2.221, 5.779, 14.231], [2.919, 7.38, 18.232], [6.58, 5.187, 16.252], [8.284, 7.861, 14.727], [5.213, 0.586, 18.116], [3.951, 3.319, 14.967], [1.203, 6.205, 18.163], [8.022, 9.006, 15.868], [3.61, 1.368, 12.104]]}, "structure_after_r2SCAN": {"cell_angstrom": [10.5, 10.5, 29.0], "elements": "Si Si Si O O O O O Si O O O O O O O O O Si O Si O O O Si O O O O O Si O Si O O Si Si O Si Si Si O O O Si O O O Si O O Si O Si Si O O O O O O O O Si O O O Si Si O Si Si Hf O O Hf Hf O Hf O O O O O O Hf O Hf O Hf Hf O O Hf Hf O O O O Hf O O Hf O O O O Hf Hf Hf O Hf O O O O O Hf O O O O O Hf O Hf Hf O Hf O O O Hf O Hf O O O O O Hf O O O O Ti Ti Ti O Ti O O O O O O O Ti O O Ti V O O O O O V O", "tags": "1010001100100101101101001010101101011000111101100110110100011001010110001221222122211212222212121222111211211122111121211121212211112222212111211111111111111111111111111", "positions_angstrom": [[4.806, 8.33, 11.276], [5.356, 6.507, 5.789], [5.407, 1.8, 9.152], [4.18, 5.397, 5.628], [1.628, 4.806, 5.556], [1.114, 8.47, 7.723], [4.282, 2.7, 9.942], [5.616, 4.378, 12.449], [8.049, 5.33, 6.0], [6.78, 2.412, 8.453], [1.218, 0.021, 12.336], [6.089, 2.103, 5.937], [2.906, 4.525, 7.852], [2.31, 3.434, 11.485], [0.042, 10.028, 5.924], [8.379, 3.613, 17.851], [5.195, 6.932, 11.973], [6.75, 5.894, 5.195], [3.088, 5.579, 9.102], [5.703, 9.354, 12.137], [1.043, 8.726, 6.13], [5.332, 8.179, 9.74], [2.514, 9.02, 5.571], [9.442, 9.755, 8.257], [0.589, 1.983, 9.299], [4.476, 9.098, 7.475], [5.793, 0.756, 10.316], [7.927, 3.803, 6.509], [1.725, 1.077, 14.616], [8.487, 1.21, 6.706], [6.916, 3.409, 12.627], [1.906, 1.328, 10.016], [0.017, 8.71, 8.88], [10.322, 4.171, 11.491], [3.513, 2.834, 5.915], [0.498, 0.47, 13.744], [8.397, 4.912, 16.781], [0.571, 7.324, 5.47], [4.574, 1.642, 6.288], [4.758, 7.742, 8.309], [3.059, 2.143, 10.858], [9.605, 2.118, 10.025], [7.967, 3.574, 13.877], [3.17, 5.584, 12.591], [0.358, 5.767, 5.909], [0.955, 3.551, 9.261], [0.83, 9.287, 10.122], [5.62, 6.753, 7.371], [9.351, 6.058, 8.435], [1.771, 5.714, 10.088], [8.947, 4.796, 9.364], [4.083, 9.208, 5.894], [4.293, 5.267, 10.175], [1.246, 4.314, 10.662], [9.804, 0.37, 7.128], [9.683, 7.376, 9.284], [4.896, 7.964, 5.17], [0.142, 5.61, 7.53], [4.504, 1.344, 7.893], [7.743, 3.573, 11.254], [9.809, 6.054, 13.204], [0.369, 1.413, 7.833], [4.37, 0.25, 5.47], [4.566, 5.463, 11.792], [9.456, 5.36, 5.174], [3.233, 8.852, 11.314], [3.315, 7.041, 8.475], [1.624, 9.165, 11.527], [9.106, 3.623, 10.451], [8.207, 6.273, 7.321], [3.06, 4.377, 6.229], [7.349, 2.369, 6.917], [5.009, 4.526, 16.264], [10.29, 5.011, 23.715], [6.793, 7.818, 23.77], [1.366, 10.105, 19.664], [1.543, 8.969, 23.339], [10.292, 10.261, 23.716], [8.54, 3.719, 23.344], [4.878, 0.369, 14.262], [1.542, 7.499, 21.949], [1.54, 4.975, 21.757], [3.29, 5.012, 23.71], [10.22, 6.234, 20.091], [1.768, 8.386, 18.774], [3.292, 1.136, 22.24], [1.302, 7.034, 14.854], [8.544, 8.968, 23.344], [6.788, 2.569, 23.771], [6.791, 1.132, 22.246], [1.541, 3.719, 23.339], [8.539, 2.248, 21.957], [6.834, 1.976, 16.217], [3.292, 6.385, 22.241], [8.424, 4.919, 19.68], [5.05, 10.225, 21.758], [3.376, 7.892, 16.744], [3.292, 7.822, 23.766], [5.047, 4.976, 21.759], [5.042, 3.719, 23.341], [3.33, 3.46, 19.831], [3.266, 6.025, 20.151], [5.927, 0.188, 15.982], [8.542, 7.498, 21.955], [3.906, 5.791, 15.282], [6.915, 8.94, 16.396], [8.541, 4.972, 21.76], [10.478, 7.387, 18.405], [10.032, 4.281, 13.844], [3.181, 1.983, 18.304], [5.044, 7.5, 21.952], [10.289, 1.133, 22.243], [10.008, 9.02, 19.587], [9.668, 1.941, 16.245], [9.634, 8.602, 16.916], [6.75, 6.048, 20.109], [8.541, 10.223, 21.761], [6.849, 2.127, 18.399], [6.791, 5.009, 23.718], [6.772, 3.589, 19.788], [4.332, 8.309, 19.1], [7.847, 0.097, 14.901], [1.54, 10.224, 21.757], [10.311, 2.161, 18.248], [10.295, 7.821, 23.767], [5.389, 9.834, 19.693], [5.045, 8.969, 23.341], [1.539, 2.248, 21.95], [1.627, 4.683, 19.576], [4.99, 3.188, 17.92], [10.232, 3.693, 19.625], [8.542, 0.906, 18.344], [6.793, 6.383, 22.244], [5.042, 2.25, 21.951], [10.291, 6.384, 22.242], [6.792, 10.259, 23.72], [3.293, 10.262, 23.709], [10.281, 9.607, 14.335], [3.29, 2.571, 23.765], [6.549, 1.855, 12.824], [4.989, 4.776, 19.664], [3.798, 1.044, 16.511], [10.292, 2.571, 23.768], [1.64, 3.259, 17.982], [6.803, 0.953, 20.178], [5.408, 0.618, 12.146], [10.49, 7.649, 13.831], [3.489, 1.523, 14.789], [4.428, 5.716, 17.91], [8.461, 1.831, 15.001], [1.436, 4.207, 14.287], [3.326, 0.601, 19.889], [7.188, 8.997, 19.56], [1.39, 0.804, 18.09], [0.97, 7.944, 12.335], [10.327, 0.985, 20.12], [9.541, 4.73, 15.707], [8.516, 10.164, 19.774], [9.886, 1.708, 13.613], [8.833, 6.044, 17.9], [2.465, 5.691, 14.268], [3.268, 7.25, 18.172], [6.894, 5.074, 16.24], [8.564, 7.729, 14.627], [5.611, 0.435, 18.033], [4.214, 3.156, 15.0], [1.568, 6.074, 18.084], [8.501, 8.984, 15.679], [3.687, 1.319, 12.099]]}, "run_times": ["melt and quench of 2 cells with the learned potential PET-MAD, 64 runs (169 atoms): 1,965 to 6,290 s each on 4 vCPUs (AMD EPYC, Intel Xeon).", "r²SCAN relaxation, 128 runs (169 atoms): 113 to 1,026 s each on 16 vCPUs (AMD EPYC, Intel Xeon).", "HSE06 single point, 4 runs (169 atoms): 698 to 1,092 s each on 16 vCPUs (AMD EPYC, Intel Xeon)."]}